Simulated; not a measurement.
{"material": "amorphous Y₀.₈Si₀.₂O₁.₆ on monolayer WS₂", "family": "amorphous insulators on monolayer channels", "design": {"channel": "WS2", "host": "Y", "guest": "Si", "share": 0.2, "nitrogen": 0}, "what": "one periodic stack of amorphous Y₀.₈Si₀.₂O₁.₆ and monolayer WS₂, with two interfaces", "formula": "W12Y36H8O76S24Si9", "method": "A stack is periodic, with one perfect trigonal prismatic sheet of 12 formula units between the two faces of a film of the insulator. The film was melted and quenched alone by the learned potential PET-MAD, with every mass set to 25 u, and four hydrogens on each face, which extra anions balance (two H₂O in an oxide). Restraints kept it within 21 Å, the anions apart, and each hydrogen on an anion near its face. That potential, with D3's dispersion, laid the sheet on the film and set the stack's height. Then r²SCAN+rVV10 relaxed its atoms for up to about eight steps at Γ, and r²SCAN at one other k-point lined up the sheet and the film's middle by the potentials at their atoms. The insulator's edges are medians over 6 cells of the glass alone, which PET-MAD quenched and r²SCAN relaxed. They are from PBE0 with 1/ε∞ of exact exchange, in one snapshot of PET-MAD's zero-point and 300 K vibrations. The sheet is cut from the 2H crystal, as r²SCAN+rVV10 relaxes that. Its edges are the free sheet's in HSE06, each moved as spin–orbit coupling moves r²SCAN's. The code is our DFT code, but for the crystal, the spin–orbit shifts and the glass's ε∞, which are VASP's.", "check_against_measurements": {"summary": "This method failed its check, against 20 barriers for holes by photoemission on MoS₂ and WS₂ of one or more layers. A change of insulator was 1.31 eV off (root mean square), where 0.5 was allowed and predicting no change gives 1.28. The values were 1.0 eV off, and the worst, one each of TiO₂ and ZnO, 2.5 eV. Three changes of channel on silica were 0.95 eV off, against 0.57. Six conduction edges by internal photoemission were from 0.4 eV too low to 1.4 eV too high. These figures are from before hydrogen was tethered to the anions in the melt. The channel's gap, which the barrier for electrons subtracts, is unchecked, as are the density, the permittivity and the bonds.", "properties": {}}, "caveats": ["The barriers rest on the dipoles of the film's faces, which the potential and the assumed amount of hydrogen set, and the standard errors leave that out. The potential feels no long-range field, and nothing keeps a film unpolarised. So a stack's barriers are for the film's middle, between faces whose own can differ by 2 eV. An insulator that is grown on a sheet may meet it quite differently, and its screening of the sheet's gap isn't included.", "A stack has a gap if r²SCAN gives it over 0.3 eV at its one k-point. The others are averaged in, and the mean is unsound if they are the majority.", "By our own rule, a cell is partly crystallised if its cations' strongest Bragg peak is over half a perfect crystal's. Glassy ones have 0.15 to 0.4 of it, and some lie between.", "The hybrid's gaps of these glasses can miss those of real films by about 2 eV either way. Silica's is 9.9 eV against a measured 8.9 (Afanas'ev and Stesmans, 2000).", "The quick quench leaves defects in some films, such as molecules of water, or silicon with under four anions."], "against_photoemission": "This very pair wasn't compared. In the check's Y₂O₃ on monolayer WS₂, the barrier for holes is 1.40 eV below one group's measured value. This design may miss by another amount.", "this_stack": {"electron_barrier_ev": 3.471, "hole_barrier_ev": 0.711, "r2scan_gap_at_one_k_point_ev": 1.734}, "mean_of_all_stacks": {"electron_barrier_ev": 3.107, "hole_barrier_ev": 1.074, "percent_with_a_gap": 100.0}, "partly_crystallised": false, "strongest_bragg_peak_of_the_cations": 0.183, "closest_pair_across_without_hydrogen": {"atoms": "S–O", "angstrom": 2.96}, "hydrogens_on_no_anion": 0, "quench_ps": 14.7, "structure_from_learned_potential": {"lattice_angstrom": [[10.97, 0.0, 0.0], [-5.485, 9.5, 0.0], [0.0, 0.0, 25.173]], "sites_fractional": [["W", 0.1603, 0.6823, 0.058], ["S", 0.8251, 0.351, 0.9955], ["S", 0.8281, 0.3496, 0.1201], ["W", 0.3256, 0.0153, 0.0586], ["S", 0.9926, 0.6808, 0.9958], ["S", 0.9939, 0.6827, 0.1204], ["W", 0.1603, 0.1819, 0.0568], ["S", 0.8252, 0.847, 0.9963], ["S", 0.8269, 0.85, 0.1201], ["W", 0.3265, 0.5154, 0.0579], ["S", 0.9927, 0.1817, 0.9947], ["S", 0.9942, 0.1846, 0.1169], ["W", 0.4926, 0.8486, 0.0583], ["S", 0.1618, 0.5173, 0.9952], ["S", 0.1595, 0.515, 0.1194], ["W", 0.492, 0.3487, 0.0597], ["S", 0.1605, 0.0147, 0.9954], ["S", 0.1569, 0.0156, 0.1191], ["W", 0.6588, 0.6816, 0.0589], ["S", 0.3285, 0.3493, 0.9959], ["S", 0.3235, 0.3472, 0.1203], ["W", 0.8257, 0.0155, 0.0573], ["S", 0.4941, 0.6826, 0.9961], ["S", 0.4925, 0.6819, 0.1205], ["W", 0.6606, 0.1833, 0.0584], ["S", 0.3267, 0.8504, 0.9964], ["S", 0.3261, 0.8492, 0.1205], ["W", 0.8262, 0.516, 0.0589], ["S", 0.4934, 0.184, 0.9979], ["S", 0.4942, 0.1821, 0.1205], ["W", 0.9931, 0.8483, 0.0578], ["S", 0.6571, 0.5133, 0.9979], ["S", 0.6593, 0.5157, 0.1214], ["W", 0.9937, 0.351, 0.0565], ["S", 0.6574, 0.0163, 0.9963], ["S", 0.661, 0.0162, 0.1199], ["O", 0.2762, 0.4411, 0.7223], ["O", 0.7896, 0.8209, 0.7828], ["O", 0.5108, 0.4924, 0.6678], ["O", 0.4172, 0.763, 0.3371], ["O", 0.9264, 0.0651, 0.2278], ["O", 0.0246, 0.4524, 0.4513], ["O", 0.131, 0.8226, 0.7403], ["Si", 0.3925, 0.5409, 0.6777], ["Si", 0.5194, 0.371, 0.7922], ["O", 0.4374, 0.1165, 0.8869], ["Y", 0.8067, 0.1813, 0.6144], ["O", 0.4339, 0.0139, 0.4151], ["O", 0.1336, 0.8688, 0.6324], ["O", 0.1067, 0.8757, 0.2803], ["Y", 0.3709, 0.0301, 0.5944], ["O", 0.6356, 0.0011, 0.6558], ["Y", 0.6774, 0.3855, 0.6707], ["Y", 0.1742, 0.8009, 0.8266], ["O", 0.2715, 0.1892, 0.6136], ["O", 0.9884, 0.2116, 0.8188], ["O", 0.1032, 0.6182, 0.3413], ["Y", 0.4685, 0.3844, 0.5814], ["O", 0.607, 0.5786, 0.3982], ["O", 0.2386, 0.1468, 0.3102], ["Y", 0.5281, 0.9255, 0.7299], ["O", 0.7286, 0.2767, 0.4218], ["O", 0.8388, 0.3705, 0.3073], ["O", 0.876, 0.3641, 0.7897], ["O", 0.0714, 0.295, 0.3525], ["Y", 0.1095, 0.1202, 0.5431], ["Y", 0.8164, 0.4518, 0.864], ["Y", 0.3062, 0.0841, 0.7564], ["O", 0.1217, 0.1166, 0.7344], ["Y", 0.1867, 0.6131, 0.585], ["Si", 0.2556, 0.0237, 0.278], ["Y", 0.586, 0.1535, 0.3533], ["O", 0.7724, 0.6314, 0.8925], ["O", 0.6792, 0.7507, 0.2915], ["O", 0.8363, 0.3023, 0.5434], ["Y", 0.0724, 0.8105, 0.4875], ["O", 0.4052, 0.9699, 0.7924], ["Y", 0.1598, 0.249, 0.6646], ["Y", 0.8139, 0.1766, 0.476], ["O", 0.5393, 0.2413, 0.6134], ["O", 0.7135, 0.0728, 0.7845], ["O", 0.4849, 0.7098, 0.6897], ["Y", 0.5852, 0.8225, 0.6028], ["Y", 0.7836, 0.4573, 0.5213], ["O", 0.9442, 0.8698, 0.5375], ["Y", 0.2205, 0.3856, 0.8037], ["O", 0.6942, 0.0597, 0.3197], ["O", 0.0097, 0.6403, 0.5506], ["Y", 0.984, 0.5471, 0.7346], ["O", 0.8549, 0.6116, 0.4497], ["O", 0.7576, 0.7981, 0.6368], ["O", 0.7145, 0.9962, 0.5461], ["Y", 0.2362, 0.5088, 0.3309], ["Y", 0.971, 0.5751, 0.2694], ["O", 0.563, 0.3924, 0.4986], ["O", 0.529, 0.2801, 0.7426], ["O", 0.3865, 0.4344, 0.3089], ["O", 0.5083, 0.0868, 0.52], ["O", 0.1634, 0.6631, 0.6729], ["O", 0.6949, 0.8989, 0.8855], ["Y", 0.9002, 0.467, 0.3878], ["O", 0.9724, 0.1034, 0.4693], ["Si", 0.1905, 0.5632, 0.4588], ["O", 0.3402, 0.784, 0.878], ["Y", 0.894, 0.8639, 0.2629], ["O", 0.001, 0.1767, 0.6072], ["Si", 0.3586, 0.6807, 0.8364], ["O", 0.2989, 0.495, 0.6234], ["Y", 0.6746, 0.8745, 0.358], ["O", 0.2252, 0.7309, 0.4541], ["O", 0.2165, 0.6019, 0.7998], ["Y", 0.9832, 0.0066, 0.7988], ["O", 0.2348, 0.0113, 0.5218], ["Si", 0.8367, 0.2124, 0.8142], ["O", 0.8205, 0.6311, 0.2425], ["O", 0.2932, 0.5479, 0.4152], ["Y", 0.4684, 0.8968, 0.4866], ["O", 0.9688, 0.6237, 0.8192], ["O", 0.6614, 0.9533, 0.4395], ["Y", 0.7692, 0.8668, 0.494], ["Y", 0.9043, 0.7309, 0.6092], ["O", 0.7651, 0.2135, 0.8716], ["Y", 0.07, 0.0962, 0.3915], ["O", 0.3839, 0.5546, 0.8579], ["Y", 0.4056, 0.1705, 0.4691], ["O", 0.58, 0.5358, 0.7791], ["O", 0.1364, 0.9355, 0.4116], ["O", 0.721, 0.5182, 0.593], ["O", 0.5226, 0.3072, 0.3254], ["Si", 0.3703, 0.2931, 0.3369], ["Si", 0.7774, 0.6584, 0.4043], ["Y", 0.638, 0.5421, 0.2975], ["O", 0.302, 0.2986, 0.5113], ["O", 0.3505, 0.2872, 0.8054], ["Y", 0.9099, 0.1998, 0.2933], ["O", 0.5645, 0.6904, 0.5196], ["O", 0.8259, 0.8218, 0.4136], ["O", 0.3065, 0.0906, 0.2188], ["O", 0.6004, 0.3623, 0.8445], ["Y", 0.6387, 0.6931, 0.8451], ["O", 0.8398, 0.6092, 0.6966], ["O", 0.8316, 0.6174, 0.3497], ["O", 0.0942, 0.4552, 0.2501], ["O", 0.5066, 0.7868, 0.8054], ["Y", 0.6992, 0.6929, 0.7124], ["Y", 0.4354, 0.4981, 0.4661], ["Si", 0.1953, 0.8241, 0.6821], ["O", 0.3594, 0.9538, 0.685], ["O", 0.9092, 0.0031, 0.3303], ["O", 0.2511, 0.5442, 0.5142], ["Y", 0.2494, 0.844, 0.3709], ["O", 0.8611, 0.3605, 0.6731], ["O", 0.3734, 0.0006, 0.3071], ["O", 0.3751, 0.8179, 0.5742], ["Y", 0.5567, 0.9945, 0.8579], ["O", 0.156, 0.9879, 0.8301], ["O", 0.3289, 0.2723, 0.3997], ["H", 0.3617, 0.0592, 0.1998], ["H", 0.4373, 0.8155, 0.3043], ["H", 0.9388, 0.0909, 0.1908], ["H", 0.1311, 0.4553, 0.2152], ["H", 0.844, 0.7022, 0.9148], ["H", 0.3419, 0.0864, 0.8745], ["H", 0.7407, 0.9304, 0.9193], ["H", 0.4964, 0.2161, 0.8737]]}, "structure_after_r2scan": {"lattice_angstrom": [[10.97, 0.0, 0.0], [-5.485, 9.5, 0.0], [0.0, 0.0, 25.173]], "sites_fractional": [["W", 0.1461, 0.7359, 0.0561], ["S", 0.8121, 0.4042, 0.9932], ["S", 0.8125, 0.4027, 0.118], ["W", 0.3124, 0.0692, 0.0566], ["S", 0.9795, 0.7362, 0.994], ["S", 0.9797, 0.7354, 0.1189], ["W", 0.1452, 0.2355, 0.0561], ["S", 0.814, 0.9014, 0.9956], ["S", 0.8115, 0.9012, 0.1185], ["W", 0.312, 0.5688, 0.0561], ["S", 0.9789, 0.2351, 0.9933], ["S", 0.9785, 0.2371, 0.118], ["W", 0.4782, 0.9016, 0.0559], ["S", 0.1465, 0.5697, 0.9931], ["S", 0.145, 0.5687, 0.1182], ["W", 0.4788, 0.4031, 0.0574], ["S", 0.1463, 0.0692, 0.9938], ["S", 0.1459, 0.0701, 0.1186], ["W", 0.6441, 0.7341, 0.0567], ["S", 0.3128, 0.402, 0.9941], ["S", 0.3108, 0.4022, 0.1191], ["W", 0.8122, 0.0693, 0.0562], ["S", 0.4788, 0.7345, 0.9939], ["S", 0.4778, 0.7354, 0.1188], ["W", 0.6453, 0.2358, 0.0557], ["S", 0.3117, 0.9031, 0.9938], ["S", 0.3126, 0.9018, 0.1184], ["W", 0.8116, 0.5699, 0.0564], ["S", 0.4782, 0.2379, 0.9947], ["S", 0.4803, 0.2357, 0.1188], ["W", 0.9808, 0.9028, 0.0568], ["S", 0.6431, 0.5678, 0.9944], ["S", 0.6459, 0.5693, 0.1197], ["W", 0.9792, 0.4029, 0.0554], ["S", 0.6447, 0.0681, 0.9936], ["S", 0.6451, 0.069, 0.1182], ["O", 0.2801, 0.4254, 0.723], ["O", 0.7973, 0.8047, 0.7856], ["O", 0.5163, 0.4778, 0.6695], ["O", 0.4148, 0.7462, 0.3384], ["O", 0.9406, 0.054, 0.2257], ["O", 0.0269, 0.4384, 0.4529], ["O", 0.1366, 0.8054, 0.7409], ["Si", 0.3976, 0.5258, 0.6787], ["Si", 0.5226, 0.3564, 0.7936], ["O", 0.4446, 0.1015, 0.8892], ["Y", 0.8117, 0.1667, 0.6149], ["O", 0.4337, 0.9987, 0.4157], ["O", 0.138, 0.8527, 0.6329], ["O", 0.099, 0.8565, 0.2796], ["Y", 0.3771, 0.0173, 0.5946], ["O", 0.6411, 0.9859, 0.6564], ["Y", 0.6836, 0.3718, 0.6713], ["Y", 0.1832, 0.7881, 0.8265], ["O", 0.2772, 0.1738, 0.614], ["O", 0.9962, 0.1959, 0.818], ["O", 0.1014, 0.6001, 0.3433], ["Y", 0.4752, 0.3729, 0.5825], ["O", 0.6092, 0.5601, 0.3981], ["O", 0.2339, 0.1261, 0.312], ["Y", 0.5325, 0.9092, 0.7297], ["O", 0.7277, 0.257, 0.4227], ["O", 0.8343, 0.3509, 0.3096], ["O", 0.8861, 0.3518, 0.7905], ["O", 0.0672, 0.2759, 0.353], ["Y", 0.1149, 0.1059, 0.543], ["Y", 0.8214, 0.4354, 0.8632], ["Y", 0.3144, 0.0711, 0.7555], ["O", 0.1287, 0.096, 0.732], ["Y", 0.193, 0.6002, 0.5858], ["Si", 0.2483, 0.0029, 0.2783], ["Y", 0.587, 0.1375, 0.3537], ["O", 0.7896, 0.625, 0.8892], ["O", 0.6737, 0.732, 0.2923], ["O", 0.8383, 0.2858, 0.5442], ["Y", 0.0773, 0.795, 0.4884], ["O", 0.4109, 0.9562, 0.7926], ["Y", 0.1654, 0.2334, 0.6644], ["Y", 0.8134, 0.1577, 0.4774], ["O", 0.545, 0.2277, 0.6144], ["O", 0.7206, 0.0598, 0.7846], ["O", 0.4893, 0.6948, 0.691], ["Y", 0.5896, 0.807, 0.6031], ["Y", 0.7893, 0.4433, 0.5228], ["O", 0.9487, 0.854, 0.5381], ["Y", 0.2283, 0.3761, 0.805], ["O", 0.6918, 0.0417, 0.3185], ["O", 0.0145, 0.6248, 0.5518], ["Y", 0.9906, 0.5348, 0.7346], ["O", 0.8572, 0.5966, 0.4501], ["O", 0.7618, 0.7828, 0.6386], ["O", 0.7205, 0.9807, 0.5471], ["Y", 0.2319, 0.4898, 0.3325], ["Y", 0.964, 0.5573, 0.2733], ["O", 0.5697, 0.381, 0.4995], ["O", 0.5352, 0.2678, 0.7437], ["O", 0.3815, 0.414, 0.3106], ["O", 0.5165, 0.0742, 0.5206], ["O", 0.1708, 0.6483, 0.6737], ["O", 0.6854, 0.88, 0.8889], ["Y", 0.8997, 0.4488, 0.39], ["O", 0.9738, 0.0849, 0.4701], ["Si", 0.1933, 0.5478, 0.4598], ["O", 0.3483, 0.7739, 0.8798], ["Y", 0.8885, 0.8453, 0.2643], ["O", 0.0071, 0.1636, 0.6071], ["Si", 0.3662, 0.669, 0.8388], ["O", 0.307, 0.482, 0.6236], ["Y", 0.6717, 0.8582, 0.3586], ["O", 0.2296, 0.7159, 0.4548], ["O", 0.2245, 0.5894, 0.8021], ["Y", 0.993, 0.9928, 0.7968], ["O", 0.2412, 0.9973, 0.5214], ["Si", 0.8456, 0.1986, 0.8141], ["O", 0.8141, 0.6112, 0.243], ["O", 0.2937, 0.5296, 0.416], ["Y", 0.4694, 0.8822, 0.4868], ["O", 0.9753, 0.6133, 0.8217], ["O", 0.662, 0.936, 0.4405], ["Y", 0.7738, 0.8512, 0.4947], ["Y", 0.9088, 0.7169, 0.6101], ["O", 0.7755, 0.1991, 0.8721], ["Y", 0.0655, 0.0723, 0.3918], ["O", 0.3918, 0.5438, 0.8611], ["Y", 0.415, 0.1601, 0.4702], ["O", 0.5821, 0.5213, 0.7812], ["O", 0.1293, 0.9103, 0.411], ["O", 0.7254, 0.5043, 0.5944], ["O", 0.5181, 0.287, 0.3253], ["Si", 0.3661, 0.2728, 0.3386], ["Si", 0.7802, 0.6431, 0.4045], ["Y", 0.633, 0.5238, 0.3002], ["O", 0.3093, 0.2862, 0.5132], ["O", 0.3535, 0.2721, 0.8062], ["Y", 0.909, 0.1828, 0.2932], ["O", 0.5693, 0.6738, 0.5211], ["O", 0.8252, 0.806, 0.4132], ["O", 0.2892, 0.0611, 0.2169], ["O", 0.6027, 0.3439, 0.846], ["Y", 0.644, 0.6803, 0.8463], ["O", 0.8448, 0.5952, 0.698], ["O", 0.8336, 0.6014, 0.3495], ["O", 0.0858, 0.4353, 0.2516], ["O", 0.5119, 0.7735, 0.8062], ["Y", 0.7042, 0.6783, 0.7139], ["Y", 0.4383, 0.4832, 0.4673], ["Si", 0.2012, 0.8091, 0.6824], ["O", 0.3649, 0.9396, 0.6853], ["O", 0.9039, 0.9848, 0.3301], ["O", 0.2561, 0.5307, 0.5151], ["Y", 0.2502, 0.827, 0.3716], ["O", 0.8687, 0.3485, 0.6738], ["O", 0.3694, 0.9824, 0.3059], ["O", 0.3807, 0.8046, 0.5743], ["Y", 0.563, 0.9833, 0.8569], ["O", 0.1631, 0.974, 0.8303], ["O", 0.3272, 0.2522, 0.4014], ["H", 0.3896, 0.1122, 0.2113], ["H", 0.4342, 0.7978, 0.3053], ["H", 0.0066, 0.0919, 0.1963], ["H", 0.1277, 0.4331, 0.2183], ["H", 0.879, 0.6865, 0.8715], ["H", 0.3489, 0.0698, 0.8766], ["H", 0.7575, 0.9321, 0.9146], ["H", 0.5027, 0.201, 0.8748]]}, "definitions": "The barrier for holes is the channel's valence edge less the insulator's, and that for electrons is the insulator's conduction edge less the channel's. By our own rule, the glass's valence edge passes over one filled level for every 20 anions, which in oxides usually puts it 0.2 to 0.7 eV under the highest, and with nitrogen can put it further. Its conduction edge passes over up to as many empty levels that are spread over fewer than ten atoms.", "run_times": ["r²SCAN and HSE06 on the channel in our DFT code, 2 runs (3 to 12 atoms): 22 to 28 s each on 16 vCPUs (AMD EPYC, Intel Xeon).", "melt, quench and vibrations of the glass with PET-MAD, 6 runs (104 atoms): 2,905 to 3,006 s each on 4 vCPUs (AMD EPYC).", "r²SCAN relaxation of the glass in our DFT code, 6 runs (104 atoms): 149 to 583 s each on 16 vCPUs (AMD EPYC, Intel Xeon).", "levels of the glass in our DFT code, once with HSE06 and twice with dielectric-dependent PBE0, 6 runs (104 atoms): 224 to 432 s each on 16 vCPUs (AMD EPYC, Intel Xeon).", "melt and quench of the film with PET-MAD, 16 runs (129 atoms): 1,151 to 1,477 s each on 4 vCPUs (AMD EPYC, Intel Xeon).", "relaxation of the sheet on the film with PET-MAD and D3, 16 runs (165 atoms): 363 to 841 s each on 4 vCPUs (AMD EPYC).", "r²SCAN+rVV10 relaxation of the stack in our DFT code, 16 runs (165 atoms): 59 to 158 s each on 16 vCPUs (AMD EPYC, Intel Xeon)."]}